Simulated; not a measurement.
{"material": "amorphous SiO₂/largely crystalline HfO₂ with an oxide layer of Na", "family": "dipole layers between amorphous silica and largely crystalline hafnia", "design": {"dopant": "Na", "codopant": null, "share": 50}, "added_cations_1e14_per_cm2": {"Na": 7.26}, "method": "Learned potentials made this structure. NEP89 quenched the two films, and PET-MAD relaxed them, and then, with every mass set to 25 u, melted the middle of the stack at 5000 K, held it at 3200 K for 4.5 ps, cooled it to 1400 K in 9 ps and then to 100 K, and relaxed it. r²SCAN at 500 eV (PAW, Γ point, dipole correction) then relaxed it for up to 12 steps, towards 0.12 eV/Å. Atoms tagged 0 stayed where the potentials put them, and those tagged 2 moved as one body. The undoped stacks' and crystalline oxides' values were calculated beforehand in the DFT code, with the same PAW files. A threshold shift is the vacuum step of a blank, which is the same stack with a layer of HfO₂, less this stack's.", "check_against_measurements": "This method missed its check: for six elements, differences between mean shifts were 0.32 V off, where 0.25 was allowed and predicting no change gives 0.44. That supports a large change's direction, and not its size. The other quantities are unchecked. No measured shift was compared for Na.", "limits": "There is no silicon channel, gate metal or fixed charge, and the layer was put at the interface by hand. The potentials have no explicit long-range electrostatics. PET-MAD's energies favour large dipoles more than r²SCAN's do, so it probably exaggerates differences between layers. The slab's free faces can set its gap. The melt's height is fixed by an assumed volume for each oxide, which the added thickness mostly repeats.", "note": "This is one small glass. Its step scatters from glass to glass by 0.6 to 1.2 V, depending on the layer, so only the mean of many is a prediction. A state's shares are as the DFT code divides it among the atoms, and another division would give other shares.", "zero_of_the_shifts": "The blank only adds HfO₂ to HfO₂, which should shift nothing, yet its vacuum step lies 0.26 ± 0.05 V from that of the stack with no layer, for an unknown cause. So the zero of these shifts is unsure by about that much, and those from the blank were mostly more negative than the measured ones.", "threshold_shift_of_all_cells_V": {"mean": -1.595, "standard_error": 0.097, "cells": 127, "mean_from_the_stack_with_no_layer": -1.33}, "r2SCAN": {"vacuum_step_hafnia_less_silica_eV": -1.695, "slab_gap_eV": 3.295, "highest_filled_state_shares": {"O": 0.93, "Si": 0.04, "Hf": 0.0, "Na": 0.03}, "lowest_empty_state_shares": {"O": 0.4, "Si": 0.0, "Hf": 0.6, "Na": 0.0}, "threshold_shift_V": -0.16, "largest_force_left_eV_per_angstrom": 0.116, "dopants": {"Na": {"effective_coordination_number": 4.03, "oxygen_bond_angstrom": 2.358, "share_of_its_oxygens_on_Si": 0.83, "share_of_its_oxygens_on_Hf": 0.38}}, "Si_O_Si_bridges": 41, "oxygens_on_one_Si": 15, "O_O_bonds": 0}, "structure_from_the_learned_potentials": {"cell_angstrom": [10.5, 10.5, 28.0], "elements": "O O O O O O O O O O Si O O Si O Si O Si Si Si O O Si O Si Si O O O O O O O O O Si Si Si Si O O O O Si Si Si Si O O O O O O Si O Si Si Si O Si Si O O O Si O O O O O O O Hf O O Hf O O O Hf Hf O Hf O Hf Hf Hf Hf O Hf O O Hf O O O Hf Hf Hf O O O O O O O O O O O O Hf Hf O Hf Hf O O O Hf O O Hf O O O O O Hf O O O O O O Hf O O Hf O O O O Hf Na O Na Na Na Na O O Na O Na Na", "tags": "000000101001100110010111001110000001011111110011010100101011101010111111111211222211112211212122112222211112221211221211111121212122122122112222111111111111", "positions_angstrom": [[5.554, 1.892, 6.171], [6.562, 4.452, 5.663], [10.26, 9.547, 7.608], [0.335, 1.472, 8.727], [4.855, 10.169, 7.535], [3.696, 0.195, 5.195], [8.737, 5.342, 11.629], [0.95, 10.071, 5.281], [2.691, 8.527, 9.908], [6.982, 8.707, 7.636], [5.445, 3.518, 6.465], [3.483, 9.22, 14.789], [2.179, 2.818, 11.613], [2.313, 3.588, 6.099], [0.058, 5.784, 7.874], [3.513, 7.209, 9.5], [0.913, 4.569, 12.915], [0.138, 5.9, 6.259], [1.889, 1.726, 8.331], [2.557, 9.046, 16.035], [4.656, 7.613, 8.44], [2.528, 6.154, 8.768], [10.223, 10.006, 15.937], [8.059, 3.794, 9.537], [2.177, 0.62, 5.655], [10.296, 10.442, 8.937], [5.212, 4.914, 12.511], [3.117, 0.391, 12.072], [5.93, 1.658, 13.59], [8.821, 9.131, 5.578], [3.919, 3.954, 6.007], [5.776, 3.847, 8.055], [0.394, 7.495, 5.91], [2.238, 0.575, 7.263], [6.264, 9.827, 5.395], [6.182, 1.999, 12.033], [7.304, 8.705, 6.023], [3.257, 1.648, 11.146], [0.981, 5.901, 9.194], [1.314, 8.23, 12.248], [8.695, 10.449, 9.427], [6.307, 5.673, 10.025], [4.09, 6.642, 10.89], [0.863, 3.786, 11.54], [7.601, 5.665, 6.105], [6.919, 4.729, 8.859], [7.542, 10.045, 10.5], [4.802, 2.262, 11.224], [7.612, 5.646, 7.727], [0.985, 8.984, 15.557], [9.173, 5.46, 5.658], [8.151, 8.874, 11.502], [2.057, 3.175, 7.646], [10.387, 9.056, 6.066], [0.556, 9.836, 10.201], [5.102, 0.3, 6.051], [5.498, 6.012, 11.445], [5.566, 8.991, 8.401], [0.406, 7.217, 9.978], [1.259, 8.471, 10.712], [8.538, 3.858, 11.12], [7.103, 7.134, 5.568], [2.6, 0.004, 16.921], [1.957, 2.213, 5.232], [7.374, 8.26, 12.864], [1.336, 4.87, 5.749], [6.14, 9.438, 9.849], [6.28, 7.266, 12.167], [9.914, 2.958, 11.41], [0.915, 4.619, 10.136], [2.916, 1.52, 9.543], [7.315, 3.176, 11.974], [8.328, 3.616, 16.535], [1.93, 1.749, 18.875], [6.253, 0.534, 16.382], [1.264, 7.267, 21.273], [8.288, 4.834, 18.5], [10.28, 3.404, 17.267], [8.264, 5.901, 22.749], [10.014, 4.602, 22.378], [4.766, 2.018, 21.276], [4.766, 5.898, 22.745], [6.576, 4.075, 19.032], [7.824, 2.264, 19.201], [1.045, 1.854, 16.893], [10.384, 5.32, 18.494], [6.512, 9.85, 22.375], [6.517, 4.605, 22.376], [10.035, 6.177, 16.865], [6.478, 8.376, 18.584], [6.512, 8.378, 20.983], [6.502, 3.114, 17.282], [1.263, 2.016, 21.277], [0.567, 0.955, 15.21], [1.263, 8.707, 22.798], [8.262, 0.648, 22.752], [8.483, 7.147, 15.905], [9.704, 9.303, 18.824], [10.012, 9.852, 22.376], [3.015, 3.127, 20.992], [10.014, 3.128, 20.99], [8.261, 8.707, 22.795], [4.767, 3.458, 22.802], [5.016, 9.936, 18.665], [9.507, 8.677, 16.939], [4.792, 7.331, 19.215], [4.612, 4.825, 18.51], [4.76, 0.648, 22.748], [10.014, 8.377, 20.986], [3.014, 8.379, 20.986], [1.169, 6.88, 19.194], [8.263, 7.266, 21.271], [3.063, 6.441, 18.564], [8.355, 7.645, 19.221], [4.763, 7.266, 21.271], [3.015, 4.602, 22.378], [1.2, 9.454, 19.209], [1.265, 5.897, 22.746], [6.622, 9.444, 13.627], [6.432, 1.014, 18.305], [8.966, 10.023, 14.918], [2.877, 2.716, 16.5], [2.9, 10.257, 18.873], [1.924, 4.687, 18.331], [8.265, 3.459, 22.802], [7.751, 10.034, 18.666], [10.011, 5.849, 20.79], [6.815, 7.64, 16.826], [8.264, 2.015, 21.278], [4.861, 2.152, 19.168], [1.263, 3.456, 22.805], [3.006, 0.6, 20.791], [7.954, 5.217, 15.539], [3.014, 5.851, 20.792], [10.01, 0.6, 20.793], [3.336, 3.256, 18.295], [4.763, 8.706, 22.799], [6.511, 0.6, 20.792], [7.247, 0.571, 14.728], [10.209, 0.362, 17.431], [1.261, 0.647, 22.75], [6.516, 5.85, 20.788], [6.517, 3.129, 20.989], [3.012, 9.853, 22.376], [8.548, 6.987, 10.095], [7.053, 0.779, 11.374], [4.106, 0.923, 15.023], [7.227, 4.964, 13.474], [4.079, 8.903, 12.651], [10.37, 6.545, 12.797], [8.359, 7.43, 13.871], [8.344, 2.285, 15.108], [10.155, 2.544, 13.766], [2.919, 7.881, 17.171], [1.534, 10.056, 13.435], [3.182, 4.488, 13.152]]}, "structure_after_r2SCAN": {"cell_angstrom": [10.5, 10.5, 28.0], "elements": "O O O O O O O O O O Si O O Si O Si O Si Si Si O O Si O Si Si O O O O O O O O O Si Si Si Si O O O O Si Si Si Si O O O O O O Si O Si Si Si O Si Si O O O Si O O O O O O O Hf O O Hf O O O Hf Hf O Hf O Hf Hf Hf Hf O Hf O O Hf O O O Hf Hf Hf O O O O O O O O O O O O Hf Hf O Hf Hf O O O Hf O O Hf O O O O O Hf O O O O O O Hf O O Hf O O O O Hf Na O Na Na Na Na O O Na O Na Na", "tags": "000000101001100110010111001110000001011111110011010100101011101010111111111211222211112211212122112222211112221211221211111121212122122122112222111111111111", "positions_angstrom": [[5.554, 1.892, 6.171], [6.562, 4.452, 5.663], [10.26, 9.547, 7.608], [0.335, 1.472, 8.727], [4.855, 10.169, 7.535], [3.696, 0.195, 5.195], [8.786, 5.395, 11.533], [0.95, 10.071, 5.281], [2.691, 8.546, 9.894], [6.982, 8.707, 7.636], [5.445, 3.518, 6.465], [3.402, 9.33, 14.7], [2.235, 2.919, 11.596], [2.313, 3.588, 6.099], [0.058, 5.784, 7.874], [3.493, 7.218, 9.47], [0.87, 4.575, 12.943], [0.138, 5.9, 6.259], [1.889, 1.726, 8.331], [2.445, 9.195, 15.922], [4.656, 7.613, 8.44], [2.509, 6.194, 8.706], [10.118, 10.123, 15.792], [8.066, 3.784, 9.505], [2.177, 0.62, 5.655], [10.296, 10.442, 8.937], [5.204, 4.934, 12.502], [3.205, 0.532, 12.122], [5.863, 1.748, 13.481], [8.821, 9.131, 5.578], [3.919, 3.954, 6.007], [5.776, 3.847, 8.055], [0.394, 7.495, 5.91], [2.238, 0.575, 7.263], [6.264, 9.827, 5.395], [6.191, 2.098, 11.943], [7.304, 8.705, 6.023], [3.3, 1.744, 11.125], [0.982, 5.928, 9.181], [1.337, 8.25, 12.235], [8.69, 10.466, 9.394], [6.3, 5.668, 10.019], [4.042, 6.606, 10.85], [0.883, 3.833, 11.543], [7.601, 5.665, 6.105], [6.919, 4.729, 8.859], [7.528, 10.104, 10.46], [4.843, 2.364, 11.091], [7.612, 5.646, 7.727], [0.88, 9.101, 15.43], [9.173, 5.46, 5.658], [8.117, 8.935, 11.468], [2.057, 3.175, 7.646], [10.387, 9.056, 6.066], [0.544, 9.848, 10.214], [5.102, 0.3, 6.051], [5.456, 6.019, 11.412], [5.566, 8.991, 8.401], [0.406, 7.244, 9.961], [1.262, 8.482, 10.699], [8.576, 3.899, 11.069], [7.103, 7.134, 5.568], [2.454, 0.165, 16.785], [1.957, 2.213, 5.232], [7.3, 8.325, 12.791], [1.336, 4.87, 5.749], [6.124, 9.483, 9.838], [6.234, 7.301, 12.094], [9.944, 2.993, 11.36], [0.951, 4.671, 10.148], [2.898, 1.519, 9.553], [7.359, 3.246, 11.957], [8.191, 3.722, 16.44], [1.807, 1.908, 18.707], [6.107, 0.637, 16.273], [1.108, 7.438, 21.129], [8.13, 4.972, 18.374], [10.148, 3.533, 17.152], [8.107, 6.073, 22.605], [9.858, 4.773, 22.234], [4.61, 2.189, 21.132], [4.61, 6.07, 22.601], [6.404, 4.232, 18.887], [7.674, 2.427, 19.065], [0.908, 1.985, 16.73], [10.24, 5.443, 18.37], [6.356, 10.022, 22.231], [6.36, 4.777, 22.232], [9.91, 6.29, 16.744], [6.324, 8.539, 18.443], [6.356, 8.549, 20.839], [6.341, 3.251, 17.152], [1.107, 2.187, 21.133], [0.448, 1.062, 15.061], [1.106, 8.878, 22.654], [8.106, 0.82, 22.608], [8.349, 7.25, 15.811], [9.566, 9.44, 18.673], [9.856, 10.024, 22.232], [2.859, 3.299, 20.847], [9.858, 3.299, 20.846], [8.105, 8.879, 22.651], [4.611, 3.63, 22.658], [4.869, 10.108, 18.559], [9.389, 8.793, 16.801], [4.644, 7.49, 19.079], [4.458, 4.996, 18.337], [4.604, 0.82, 22.604], [9.858, 8.549, 20.842], [2.858, 8.55, 20.842], [1.01, 7.028, 19.053], [8.107, 7.437, 21.126], [2.916, 6.584, 18.439], [8.198, 7.796, 19.079], [4.607, 7.438, 21.127], [2.859, 4.773, 22.234], [1.055, 9.612, 19.118], [1.108, 6.069, 22.602], [6.502, 9.496, 13.531], [6.282, 1.164, 18.182], [8.855, 10.126, 14.78], [2.727, 2.882, 16.322], [2.746, 10.404, 18.736], [1.786, 4.829, 18.205], [8.109, 3.63, 22.658], [7.615, 10.19, 18.516], [9.855, 6.021, 20.646], [6.678, 7.787, 16.702], [8.108, 2.187, 21.133], [4.723, 2.347, 19.039], [1.107, 3.627, 22.661], [2.85, 0.772, 20.647], [7.806, 5.329, 15.463], [2.858, 6.022, 20.647], [9.853, 0.771, 20.648], [3.195, 3.409, 18.11], [4.607, 8.878, 22.655], [6.355, 0.772, 20.647], [7.118, 0.646, 14.638], [10.099, 0.477, 17.286], [1.105, 0.819, 22.606], [6.359, 6.022, 20.644], [6.36, 3.3, 20.844], [2.856, 10.025, 22.232], [8.522, 7.048, 9.993], [7.07, 0.872, 11.304], [3.957, 1.069, 14.761], [7.246, 5.093, 13.37], [4.131, 9.014, 12.613], [10.365, 6.594, 12.766], [8.292, 7.502, 13.791], [8.209, 2.36, 15.051], [9.976, 2.574, 13.654], [2.786, 8.068, 17.094], [1.508, 10.151, 13.314], [3.163, 4.551, 13.208]]}, "run_times": ["melt and quench of 2 cells with the learned potential PET-MAD, 64 runs (156 atoms): 2,113 to 5,849 s each on 4 vCPUs (AMD EPYC, Intel Xeon).", "r²SCAN relaxation, 127 runs (156 atoms): 108 to 734 s each on 16 vCPUs (AMD EPYC, Intel Xeon).", "HSE06 single point, 4 runs (156 atoms): 373 to 751 s each on 16 vCPUs (AMD EPYC, Intel Xeon)."]}